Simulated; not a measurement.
{"formula": "Ba2RhAs", "space_group": "Amm2", "property": "optical response and colour of a metal", "method": {"name": "r²SCAN+rVV10", "program": "dft", "known_error": "In our tests on 21 metals, its reflectance near 633 nm missed the measured one by 4 percentage points in the median, but by 19 to 28 in copper, TiN and AuAl₂, and in an earlier test by 38 in VN."}, "notes": ["The spectrum is that of independent particles, without local fields or spin–orbit coupling. The free electrons' damping isn't calculated, but taken as 0.1 eV. The transitions between bands are smeared by 0.1 eV, and their lifetimes, which would smooth peaks and dips, are left out.", "A reflectance is a flat surface's at normal incidence, and the colour is that of its mirror reflection in daylight. They and ε are means over polarisations. The film is free-standing and has that mean ε, and the sunlight is AM1.5G. The sphere is far smaller than the wavelength, and a value for a range is a mean over photon energy."], "caution": "Some of these results are doubtful; see the notes after them.", "structure": {"cell": {"a": 4.678, "b": 4.799, "c": 10.62}, "sites": [["Ba", "2a", 0, 0, 0], ["Ba", "2b", 0.5, 0, 0.292], ["Rh", "2a", 0, 0, 0.6852], ["As", "2b", 0.5, 0, 0.5994]], "relaxed_in": "r²SCAN+rVV10", "starting_structure": "a calculated one from the Alexandria database"}, "values": {"unscreened_plasma_energy_of_free_electrons_eV": null, "polarisation_of_plasmon_and_onset": "none, as they are those of the mean ε", "lowest_plasmon_eV": null, "interband_onset_eV": null, "reflectance_percent": {"450 nm": 42, "550 nm": 46, "633 nm": 45, "650 nm": 47}, "permittivity_at_633_nm": {"ε1": 6.0, "ε2": 16}, "interband_ε2": {"0.5 eV": 8.4, "0.75 eV": 5.7, "1 eV": 4.8, "1.25 eV": 8.7, "1.5 eV": 17, "2 eV": 15, "3 eV": 8.3, "5 eV": 6.1}, "colour_CIELAB": {"L*": 73, "a*": -3, "b*": 4, "C*": 5}, "sunlight_absorbed_by_an_opaque_piece_percent": 56, "daylight_through_a_10_nm_film_percent": 29, "width_of_hyperbolic_range_eV": 0.0, "absorption_of_a_small_sphere_in_water_um2_per_um3": {"400 to 700 nm": 18, "700 to 1350 nm": 2.9}, "mean_interband_ε2_from_800_to_2500_nm": 8.2}, "ground_state": {"method": "r²SCAN+rVV10", "program": "dft", "energy_above_hull_meV_per_atom": 73, "magnetic_order": "none"}, "notes_on_the_results": {"notes": ["In this method it is a semimetal, whose few free carriers depend on how the Fermi level is smeared. Their plasma energy comes out about 1.5 eV (2.2 along a, 1.0 along b and 0.9 along c), which is too rough to count as a value, and the plasmon gets none either.", "Up to 8 eV, the mean ε₂ of the transitions between bands has local peaks of 22 at 1.7 eV and 8.9 at 4.7 eV. It is already over 1 at 0.3 eV, the lowest energy that is looked at, so no onset is given.", "At 633 nm, depending on the polarisation, it reflects 42% along a, 45% along b and 49% along c, a contrast of 6 points by the unrounded values.", "Between 0.5 and 5 eV, a small sphere of it in water absorbs with its most prominent peak at 3.92 eV, where its cross-section for each volume is 49 μm² per μm³ and ε is −0.52 + 6.5i for the polarisation that absorbs most. By 5 eV that cross-section has risen further, to 71. The sphere's plasmon needs ε₁ near −3.5 and a small ε₂.", "From 4.70 eV to 5.47 eV, ε₁ is negative for one polarisation and positive for another, and that is the widest of several such stretches. But to count as hyperbolic it has to be larger in size than ε₂ in both, and no such range is 0.05 eV wide. Within that stretch it comes nearest at 5.41 eV, where ε is 0.68 + 4.8i along a, 0.06 + 5.5i along b and −0.61 + 4.2i along c."]}, "run_times": {"this_property": ["r²SCAN+rVV10 single point with independent-particle optics (4 atoms, 504 k-points, 252-point k-mesh for the optics, 75 bands, k·p interpolation between the k-points): 51 s on 4 vCPUs (AMD EPYC)."]}}